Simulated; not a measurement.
{"formula": "ZrRhSi3", "space_group": "Cmmm", "property": "orbital make-up of the electronic states", "method": {"name": "r²SCAN, with Löwdin's projections of the states", "program": "our DFT code", "known_error": "In our tests on 61 crystals, our DFT code and VASP agreed within 0.05 eV on a centre and 1 point on a share nine times in ten, but another choice of orbitals often changes a share by 10 to 60% of itself, and typically moves a centre by 0.1 eV, or by 0.3 for an early metal's d and 0.7 for a metal's p."}, "notes": ["Our DFT code projects the states on free atoms' orbitals, made orthogonal by Löwdin's method, and our own script averages over energy, so counts and shares are approximate.", "A shell's centre is the mean energy of the middle 80% of its filled states, over all its element's atoms, and its marks are the means around their 10% and 90% points. Its count includes its share of the bonds, so a formally empty shell has one too.", "Energies are from the Fermi level, and states are counted down to −12 eV, or −17 for Zr 4d and Si 3p. A shell may have gaps between its marks, so its centre is a mean and needn't be a level. Weight in a distant band can pull a mark far out, and the centre too.", "Densities of states are of both spins, and are converged to about 5%, except beside narrow peaks and in dips. Those at the Fermi level are averaged over about 0.1 eV, so beside a steep edge they take in its tail.", "The rest of the states lies in shells that aren't named, such as most elements' outer s, or in no orbital, as between the atoms. Most metals' empty p shells aren't projected on, so their neighbours' counts and shares take in part of that weight."], "structure": {"cell": {"a": 3.96, "b": 21.215, "c": 3.877}, "sites": [["Zr", "4i", 0, 0.1768, 0], ["Rh", "4j", 0, 0.3866, 0.5], ["Si", "4i", 0, 0.445, 0], ["Si", "4j", 0, 0.0554, 0.5], ["Si", "4j", 0, 0.2795, 0.5]], "relaxed_in": "r²SCAN", "starting_structure": "a calculated one from the Alexandria database"}, "values": {"filled_shells": {"Zr 4d": {"electrons_per_atom": 3.1, "centre_eV": -2.39, "lower_mark_eV": -6.8, "upper_mark_eV": -0.5}, "Rh 4d": {"electrons_per_atom": 8.4, "centre_eV": -3.92, "lower_mark_eV": -6.2, "upper_mark_eV": -1.5}, "Si 3p": {"electrons_per_atom": 2.8, "centre_eV": -4.15, "lower_mark_eV": -8.5, "upper_mark_eV": -1.1}}, "states_at_the_fermi_level_per_eV_per_atom": 0.29, "mean_states_per_eV_per_atom_in_ranges_from_the_fermi_level": {"−1.5 to 0 eV": 0.49, "−0.3 to 0 eV": 0.28, "0 to 0.3 eV": 0.3, "0 to 1.5 eV": 0.25}, "shares_at_the_fermi_level_percent": {"Zr 4d": 44, "Si 3p": 28, "Rh 4d": 17, "the rest": 11}, "states_at_the_fermi_level_per_eV_per_atom_of_its_element": {"Zr 4d": 0.65, "Rh 4d": 0.24, "Si 3p": 0.14}}, "ground_state": {"method": "r²SCAN", "program": "our DFT code", "energy_above_hull_meV_per_atom": 45, "magnetic_order": "none"}, "notes_on_the_results": {"notes": ["Within 1.5 eV of the Fermi level the density of states, per eV and atom and averaged over about 0.1 eV, is highest (0.65) at −1.10 eV. Within 1.5 eV of the Fermi level it is lowest (0.16) at +0.55 eV."]}, "run_times": {"this_property": ["Our DFT code, r²SCAN single point with density of states (10 atoms, 9×9×9 k-mesh, 17×17×17 k-mesh for the density of states): 63 s on 16 vCPUs (Intel Xeon)."]}}